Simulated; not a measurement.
{"formula": "Cr5Mn", "space_group": "Cmmm", "property": "magnetic ground state among collinear orders", "method": {"name": "r²SCAN", "program": "dft", "known_error": "On metals of V to Ni other than oxides and halides in our tests, it told rightly whether a magnet has a net moment or is an antiferromagnet in 82 of 96, made strong magnets' net moments 14% too large on average, and gave moments to 13 of 22 that have no magnetic order. Its competing phases and elements may have used any of our builds. Put on one zero, their energies agreed within 0.13 meV per atom in nine of ten, but about one magnetic run in fifty ended in another state."}, "notes": ["The moments are spins alone, and a site's is that within a sphere whose radius is about 0.4 of its atom's shortest bond.", "A label such as Cr1 counts that element's sites, in the structure's order.", "r²SCAN puts the magnetic metals Cr, Fe and Co too low in energy beside many of their compounds, so one that has been made can seem unstable, most of all where that element is among its competing phases.", "Plain r²SCAN's moments in the antiferromagnetic metals that we tested were about right where the measured ones are large, but 1 to 2 μB too high where those are about 2 μB or less. Plain r²SCAN also gives moments, small or large, to many metals that have no magnetic order.", "r²SCAN's large moments on Cr made several metals' volumes over 5% too large in our tests."], "caution": "Some of these results are doubtful; see the notes after them.", "values": {"magnetic_order": "antiferromagnetic", "kind_of_order_is_decided_in_this_method": true, "net_moment_μB_per_formula_unit": 0.0, "site_moments_μB": {"Cr1": [2.64, -2.64], "Cr2": [2.68, -2.68], "Cr3": [2.65, -2.65], "Mn": [3.45, -3.45]}, "list_of_orders": [{"order": "the ground state's order (spins opposed in all of the Cr1–Mn pairs at 2.56 Å, all of the Cr2–Cr3 pairs at 2.56 Å, all of the Cr1–Cr2 pairs at 2.58 Å and all of the Cr3–Cr3 pairs at 2.78 Å)", "energy_meV_per_magnetic_atom": -113}, {"order": "spins opposed in all of the Cr1–Mn pairs at 2.56 Å, all of the Cr2–Cr3 pairs at 2.56 Å, all of the Cr1–Cr2 pairs at 2.58 Å and none of the Cr3–Cr3 pairs at 2.78 Å", "energy_meV_per_magnetic_atom": 0}, {"order": "spins opposed in all of the Cr1–Mn pairs at 2.56 Å, all of the Cr2–Cr3 pairs at 2.56 Å, half of the Cr1–Cr2 pairs at 2.58 Å and all of the Cr3–Cr3 pairs at 2.78 Å", "energy_meV_per_magnetic_atom": 36}]}, "structure": {"cell": {"a": 2.979, "b": 12.691, "c": 4.235}, "sites": [["Cr", "2a", 0, 0, 0], ["Cr", "4i", 0, 0.3332, 0], ["Cr", "4j", 0, 0.1672, 0.5], ["Mn", "2c", 0.5, 0, 0.5]], "relaxed_in": "r²SCAN", "starting_structure": "a calculated one from the Alexandria database"}, "ground_state": {"method": "r²SCAN", "program": "dft", "energy_above_hull_meV_per_atom": 31}, "notes_on_the_results": {"notes": ["By their coarse meshes of k-points, the list's energies can be several meV off.", "Spins are opposed in all of the Cr3–Cr3 pairs at 2.58 Å and in all of the Cr2–Cr2 pairs at 2.59 Å. The spins form alternating (100) layers, 1.5 Å apart.", "This is the lowest state found from 39 collinear starts. The list's distances and energies, per Cr or Mn atom, are from rougher runs with fewer k-points, on the structure relaxed from parallel spins. With the two compared states relaxed and with the full k-points, this state lies 150 meV per Cr or Mn atom below the state that parallel spins led to. Some spins of a parallel start turned over by themselves, so there is no relaxed parallel state to compare with. The list leaves out further states, from +166 up."]}}